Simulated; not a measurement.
{"material": "amorphous Ge₄₀Te₃₉S₂₁", "family": "selector and phase-change alloys", "design": {"base": "Ge", "second": "Te", "second_percent": 39, "third": "S", "third_percent": 21, "fourth": null, "fourth_percent": 0}, "nominal_atomic_percent": {"Ge": 40.0, "S": 21.0, "Te": 39.0}, "method": "A learned potential (a NEP) cooled 6 melts of about 100 atoms (starting temperature 1200 K) at 0.7 K/ps, under 0.3 GPa, and another, PET-MAD, annealed them. r²SCAN+rVV10 then relaxed each glass's atoms and volume at 0 K. The melts were cooled under a load, which was chosen to bring six trial glasses near their measured densities. So fast a quench leaves more disorder than a real glass has, and the composition may really crystallise or unmix. VASP then calculated the cells in r²SCAN+rVV10 at one k-point, without spin. A cell counts as relaxed if no force is over 0.15 eV/Å. A learned potential proposes how the ions follow a strain or a field, and directions in which it slides are pinned. That can leave one cell's modulus a fifth too high. The moduli are Voigt's averages, an upper bound. Neighbours are counted within 0.4 Å of the sum of their covalent radii but not across four-membered rings, and their means are over the atoms. The mean bond length averages each kind of bond's median. The formation energy is from the elements' crystals and molecules, whose runs had their own cutoff and k-meshes, with no correction. The electrons' responses are plain r²SCAN's. The spectrum is of independent electrons on a finer mesh, with the empty bands raised by HSE06's shift. Tauc's line is fitted where α is 100,000 to 400,000 per cm. The index is at 1550 nm, from that spectrum alone. The index leaves out the defects' absorption, below the Tauc gap or under 0.25 eV in r²SCAN. A nearly gapless cell's index can be a fifth from the others'.", "check_against_measurements": {"summary": "Against measurements on chalcogenide films and glasses, this method's mean error, and its root-mean-square error in a change, were: density 3% low and 4% (32 cases, and 1 with no value); Young's modulus 14% low and 20% (32 cases); index 7% high and 11% (18 cases); dielectric constant κ 4% high and 24% (8 cases, and 2 with no value); Tauc gap 22% low and 29% (27 cases). Over amorphous materials of all sorts, they were 1% high and 2% for 50 bond lengths, and 1% high and 13% for 53 coordination numbers. Between like materials the Tauc gap did no better than predicting no change. There were too few cases to judge dielectric constant κ. No formation energy or thermal conductivity was compared.", "properties": {"density": {"bar": "met", "least_change_taken_as_resolved": "10%"}, "Young's modulus": {"bar": "missed, with an error in a change of 20%, against a bar of 13% and 44% for predicting no change", "least_change_taken_as_resolved": "22%"}, "refractive index": {"bar": "missed, with an error in a change of 11%, against a bar of 3.5% and 22% for predicting no change", "least_change_taken_as_resolved": "13%"}, "mean bond length": {"bar": "missed, with an error in a change of 2.7% among films, against a bar of 2% and 22% for predicting no change", "least_change_taken_as_resolved": "4%"}, "mean coordination number": {"bar": "missed, with an error in a change of 13% (15% among films), against a bar of 10% and 69% for predicting no change", "least_change_taken_as_resolved": "17%"}}, "failed": {"Tauc gap, between like materials": "an error in a change of 29%, against a bar of 9% and 24% for predicting no change"}}, "remarks": ["Tauc's line is fitted to the cells' mean r²SCAN spectrum of independent electrons, raised by that much, where α is 100,000 to 400,000 cm⁻¹."], "density_g_per_cm3": {"mean": 4.739, "standard_error": 0.021, "cells": 6}, "youngs_modulus_gpa": {"mean": 25.338, "standard_error": 1.038, "cells": 6}, "refractive_index": {"mean": 3.955, "standard_error": 0.098, "cells": 4}, "static_dielectric_constant": {"mean": 21.509, "standard_error": 1.182, "cells": 4}, "tauc_gap_ev": {"mean": 0.617, "standard_error": 0.065, "cells": 4}, "mean_coordination": {"mean": 2.81, "standard_error": 0.011, "cells": 6}, "mean_bond_length_angstrom": {"mean": 2.527, "standard_error": 0.004, "cells": 6}, "formation_energy_ev_per_atom": {"mean": -0.045, "standard_error": 0.002, "cells": 6}, "reuss_lower_bound_on_youngs_modulus_gpa": 23.395, "neighbours": {"Ge": {"Ge": {"number": 0.542, "median_distance_angstrom": 2.519}, "S": {"number": 1.138, "median_distance_angstrom": 2.273}, "Te": {"number": 1.967, "median_distance_angstrom": 2.654}}, "S": {"Ge": {"number": 2.167, "median_distance_angstrom": 2.273}}, "Te": {"Ge": {"number": 2.017, "median_distance_angstrom": 2.654}, "Te": {"number": 0.274, "median_distance_angstrom": 2.836}}}, "spectrum": {"note": "Near and below the gap it includes the defect states that so fast a quench leaves.", "photon_energy_ev": [0.1, 0.6, 1.1, 1.6, 2.1, 2.6, 3.1, 3.6], "epsilon_2": [0.0, 0.168, 4.809, 7.57, 9.462, 10.247, 10.701, 11.108]}, "notes_on_the_results": {"remarks": ["HSE06's highest filled and lowest empty levels at Γ, which may be a defect's, lie 0.82, 0.73, 0.87, 0.91 eV apart in the cells. It puts the six levels on each side of the gap 0.34 eV further apart, on average, than r²SCAN does.", "The cells' own indices are 3.890, 4.084, 3.708, 4.131, and those cells' mean density is 4.755 g/cm³.", "These cells' mean spectrum absorbs at the index's wavelength (α is about 30,000 cm⁻¹), so that figure is the real part."]}, "run_times": ["melt and quench on a learned NEP in LAMMPS, and an anneal on PET-MAD-S 1.6, 6 runs (100 atoms): 1,205 to 1,273 s each on 4 vCPUs (AMD EPYC).", "r²SCAN+rVV10 relaxation in VASP, 6 runs (100 atoms): 492 to 988 s each on 16 vCPUs (AMD EPYC, Intel Xeon).", "r²SCAN response to a field in VASP, 4 runs (100 atoms): 1,440 to 4,115 s each on 16 vCPUs (AMD EPYC, Intel Xeon).", "r²SCAN+rVV10 force constants in VASP, 4 runs (100 atoms): 668 to 1,282 s each on 16 vCPUs (AMD EPYC, Intel Xeon).", "r²SCAN+rVV10 elastic constants in VASP, 6 runs (100 atoms): 814 to 1,736 s each on 16 vCPUs (AMD EPYC, Intel Xeon).", "HSE06 levels in VASP, 4 runs (100 atoms): 158 to 245 s each on 16 vCPUs (AMD EPYC, Intel Xeon).", "r²SCAN optical spectrum in VASP, 4 runs (100 atoms): 734 to 876 s each on 16 vCPUs (AMD EPYC)."]}